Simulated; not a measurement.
{"formula": "Pb2MnF11", "space_group": "Ibam", "property": "magnetocrystalline anisotropy and orbital moments", "method": {"name": "r²SCAN with spin–orbit coupling, in the projected form, by second variation", "program": "dft", "known_error": "Our tests hardly cover such a crystal, and so don't give its error. r²SCAN has no unique form for spins that can tilt. On 60 random magnets with small cells, in the DFT code but with older PAW data and coarser k-meshes, the spin–orbit part in its multicollinear form, which we trust less, differed from the projected form's by a median of 21%, and had the other sign for 6. In the projected form, second variation came within 10% of self-consistent runs for 56 of the 58 of those that had both."}, "notes": ["These values belong to the calculated collinear order, which may well not be the real one, and another order would have others.", "With so heavy an element, second variation can be a third off a self-consistent result.", "None of the insulators with first-row d³ or high-spin d⁵ ions that we set against measurement had a measured anisotropy over 0.3 meV per magnetic atom. Where the calculated one was larger, PBE and r²SCAN have differed by as much as a factor of two or three.", "The anisotropy is for 0 K, and includes the dipolar energy. We haven't tested the orbital moments against measurements.", "An element's sites are numbered as they come in the structure.", "The remaining notes are on the crystal's structure and ground state.", "r²SCAN can choose the wrong magnetic order, or give one to a crystal that really has none."], "caution": "Some of these results are doubtful; see the notes after them.", "structure": {"cell": {"a": 7.971, "b": 10.098, "c": 10.088}, "sites": [["Pb", "8j", 0.1053, 0.3065, 0], ["Mn", "4a", 0, 0, 0.25], ["F", "4d", 0.5, 0, 0], ["F", "8j", 0.159, 0.7042, 0], ["F", "16k", 0.0484, 0.1258, 0.1259], ["F", "16k", 0.1973, 0.3753, 0.1729]], "relaxed_in": "r²SCAN", "starting_structure": "a calculated one from the Alexandria database"}, "values": {"anisotropy_constant_MJ_per_m3": 0.62, "anisotropy_energy_meV_per_magnetic_atom": 0.78, "easy_axis": "a", "direction_is_clear_of_the_known_error": null, "orbital_moments_μB": {"spins along a": {"Mn": -0.03}, "spins along b": {"Mn": -0.005}}}, "ground_state": {"method": "r²SCAN", "program": "dft", "energy_above_hull_meV_per_atom": 165, "magnetic_order": "antiferromagnetic"}, "notes_on_the_results": {"notes": ["In the calculated order, spins are opposed in all of the Mn–Mn pairs at 5.04 Å and in all at 6.43 Å. The real crystal's pattern can be another.", "These values may be far off, even in sign, since it is an insulator whose Mn has 4 of one spin's d orbitals, and none of the other's, over 80% full.", "Spin–orbit coupling is added to the collinear state by second variation. In r²SCAN the spin moments within atomic spheres are Mn ±3.19, F3 ±0.03 μB. Without spin–orbit coupling, and on a rough k-mesh, the gap is about 2.0 eV.", "The easiest direction comes out as a. Spins along b cost 0.78 meV per magnetic atom more, and along c, the hardest, 0.78. The barrier between the first two is K = 0.62 MJ/m³.", "In meV per magnetic atom, the energy along b less that along a is made of +0.79 from spin–orbit coupling in second variation and −0.01 from the dipolar fields between the atoms (without a sample's shape). Half the change in each element's spin–orbit energy is Pb +0.02, Mn +0.78, F −0.01. That splits what two elements cause together equally between them, and would add up to the first part if second order were exact.", "Orbital moments are means over a site's atoms, projected on orthogonalised (Löwdin) atomic orbitals, in second variation, and positive where parallel to the atom's spin.", "The dipolar part is summed over the spin density of the run without spin–orbit coupling. It leaves out each atom's field on itself, taking an atom to be all the points that lie nearest to it. With touching spheres as the atoms, it would be +0.03 meV per magnetic atom, in place of −0.01.", "In its projected form, r²SCAN sees the spin density only along the direction that is being tested, so a tilt of the spins away from that direction has no exchange field.", "The finest k-mesh has 216 points, with a smearing of 0.05 eV. The directions are compared by their free energies at that smearing. The PAW data and the cutoff, of 627 eV, are the defaults of the DFT code.", "The remaining notes are on the crystal's structure and ground state.", "Without a U, the gap in r²SCAN of a compound with moments on an open d shell can be several times too narrow."]}, "run_times": {"this_property": ["r²SCAN single point (28 atoms, 3×3×3 k-mesh, spin-polarised): 15 s on 8 vCPUs (Intel Xeon).", "NumPy and SciPy, dipolar sum over the spin density: 15 s on 8 vCPUs (Intel Xeon).", "r²SCAN single point with force-theorem magnetic anisotropy, continued from the converged state (28 atoms, 3×3×3 k-mesh, 6×6×6 k-mesh for the non-self-consistent bands, spin-polarised): 2.0 min on 8 vCPUs (Intel Xeon).", "Together these used 20 vCPU-minutes."]}}